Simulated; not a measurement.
{"formula": "Mn2ZnAs2", "space_group": "C2", "property": "the gap in a hybrid made for molecules, with unscreened exchange at long range", "method": {"name": "a long-range corrected hybrid, starting from the crystal as relaxed in r²SCAN", "program": "dft", "settings": {"hybrid": "LC-wPBE"}, "run_in": "LC-ωPBE", "as_run": ["The DFT code calculated the crystal as relaxed in r²SCAN, with no atom moved and in its magnetic order, in LC-ωPBE, which has no exact exchange at short range and 100% at long range, on PBE."], "in_general": "CAM-B3LYP (Yanai et al., 2004) and LC-ωPBE (Vydrov and Scuseria, 2006) lack a crystal's screening. Spin–orbit coupling and zero-point motion are left out. Allowing for those, in our tests CAM-B3LYP's gaps were 1 to 3 eV too wide in semiconductors and main-group oxides, and LC-ωPBE's 4 to 5, reaching 5 and 7 with partly filled d shells. CAM-B3LYP was within about 1 eV in alkali halides and alkaline-earth fluorides. The DFT code gives the levels and the moments. Our own scripts find the band edges, taking levels between the k-mesh's points from a like hybrid of shorter range.", "caveats": ["This follows a structure of 1991, with all the Zn in octahedra. The real crystal may have Zn and Mn mixed."]}, "notes": ["The DFT code calculated the crystal as relaxed in r²SCAN, with no atom moved and in its magnetic order, in LC-ωPBE, which has no exact exchange at short range and 100% at long range, on PBE."], "structure": {"cell": {"a": 6.626, "b": 4.449, "c": 6.719, "beta": 100.05}, "sites": [["Mn", "4c", 0.1672, 0, 0.3729], ["Zn", "2a", 0, 0.2421, 0], ["As", "4c", 0.2207, 0.013, 0.7603]], "relaxed_in": "r²SCAN", "starting_structure": "a calculated one from the Materials Project"}, "values": {"band_gap_by_LC-ωPBE_in_eV": 5.13}, "notes_on_the_results": {"notes": ["Band gap (LC-ωPBE): 5.13 eV, indirect. The least direct gap is 5.34 eV. That is in the zone of the magnetic cell, which is twice as large as the crystal's primitive cell and folds its bands. r²SCAN's own gap is 0.62 eV, and its least direct gap is 0.71 eV.", "Moments in LC-ωPBE: Mn 4.19 (3.95 before) μB, with a net moment of 0.00 μB per formula unit."]}, "run_times": {"this_calculation": ["LC-ωPBE single point (10 atoms, 50 k-points, spin-polarised): 2.8 min on 16 vCPUs (AMD EPYC).", "The DFT code, double-range-separated hybrid single point with band energies (10 atoms, 50 k-points, bands at 10 k-points, spin-polarised): 5.7 min on 16 vCPUs (AMD EPYC).", "Together these used 2.3 vCPU-hours."]}}